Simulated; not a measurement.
{"formula": "ScTaCo2Sb2", "space_group": "Pmn2_1", "property": "large polarons", "method": {"name": "r²SCAN, by Fröhlich's model and Feynman's solution of it, from the band masses, the Born charges and the vibrations at Γ", "program": "dft", "known_error": "In our tests on six simple semiconductors and halides, the electrons' coupling lay within 20% of the value that follows from measurements in five (listed by Devreese, arXiv:cond-mat/0004497) and was half of it in CuCl (whose measured phonon we took from memory), and holes, edges of d or f bands and compounds of Pb, Bi or Po weren't tested."}, "notes": ["Spin–orbit coupling is left out. Where an edge is made of the levels of Ta or Sb, other than s levels, it can change that carrier's mass severalfold, and the other values change with the mass.", "Masses are in electron masses, at the polar phonons' energy from each band edge, and α is the Fröhlich coupling. The model leaves out short-range forces, which can trap a carrier whatever its α.", "Here k is in the reciprocal vectors of the cell that is given.", "The remaining notes are on the crystal's structure and ground state.", "r²SCAN puts the magnetic metals Cr, Fe and Co too low in energy beside many of their compounds, so one that has been made can seem unstable, most of all where that element is among its competing phases."], "caution": "Some of these results are doubtful; see the notes after them.", "values": {"electron_frohlich_coupling": null, "electron_polaron_binding_meV": null, "electron_polaron_mass_m_e": null, "hole_frohlich_coupling": 0.448, "hole_polaron_binding_meV": 17, "hole_polaron_mass_m_e": 1.2, "mean_longitudinal_polar_phonon_meV": 37}, "structure": {"cell": {"a": 4.22, "b": 8.455, "c": 5.975}, "sites": [["Sc", "2a", 0, 0.1231, 0], ["Ta", "2a", 0, 0.6246, 0.0157], ["Co", "2a", 0, 0.3862, 0.2725], ["Co", "2a", 0, 0.8601, 0.2434], ["Sb", "2a", 0, 0.1241, 0.4999], ["Sb", "2a", 0, 0.6277, 0.5176]], "relaxed_in": "r²SCAN", "starting_structure": "a calculated one from the Open Quantum Materials Database"}, "ground_state": {"method": "r²SCAN", "program": "dft", "energy_above_hull_meV_per_atom": 10, "magnetic_order": "none"}, "notes_on_the_results": {"notes": ["ε∞ is 17.05 and ε₀ is 25.5, and 1/ε∞ − 1/ε₀, as a mean over directions, is 0.0194. The longitudinal polar modes that screen most lie at about 37 meV.", "Electrons, at the zone-boundary point k = (0.5, 0, 0): the conductivity mass is 1.6, and α uses ⟨√m⟩² = 1.6, over 2 bands. Summed over the polar modes, α is 0.48, and with a mean phonon of 37 meV the length √(ħ/2mω) is 7.9 Å. The polaron is bound by 17.7 meV, and its mass is 1.7. By direction and band, the masses run from about 1.0 to 4.1 or more, so one mass stands for them only roughly. None of these numbers for the electrons counts as a value, since in r²SCAN another valley at Γ, or a flat stretch of the band, lies within 0.05 eV of their edge, and the model leaves that out.", "Holes, at the zone-boundary point k = (0, 0.5, 0): the conductivity mass is 1.1, and α uses ⟨√m⟩² = 1.4. Summed over the polar modes, α is 0.45, and with a mean phonon of 37 meV the length √(ħ/2mω) is 8.5 Å. The polaron is bound by 16.6 meV, and its mass is 1.2. With the band's anisotropy, the coupling is taken to add to the polaron's mass as α = 0.61 would in a round band. By direction and band, the masses run from about 0.54 to 10 or more, so one mass stands for them only roughly.", "With so narrow a calculated gap, ε∞ and a light band's mass can be far off, and the polarons' values with them.", "The remaining notes are on the crystal's structure and ground state.", "The crystal lies 10 meV per atom above another structure of this formula, one from our own calculations in space group I-42d.", "Without spin–orbit coupling, a narrow gap in r²SCAN of a compound of Sb, Te, Hg or Tl can be too wide as well as too narrow."]}, "run_times": {"this_property": ["r²SCAN DFPT Γ-point phonons, permittivity and Born charges with their ground state (12 atoms, 108 k-points, further k-points of its own for the field's response): 86 s on 16 vCPUs (AMD EPYC).", "r²SCAN single point with band energies, 4 runs (12 atoms, 48 k-points): from 20 s (bands at 11 k-points) to 62 s (bands at 56 k-points) on 4 vCPUs (Intel Xeon), summing to 2.8 min.", "Together these used 34 vCPU-minutes."]}}